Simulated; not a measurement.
{"material": "I4/mmm In(001) on Pnma Ru₂Si(001)", "family": "joints between two conductors", "design": {"substrate": "Ru2Si", "film": "In", "fit": 1}, "method": "One abrupt interface between two stoichiometric slabs in vacuum, at 0 K, with the film strained to the substrate. Each crystal was relaxed beforehand in r²SCAN+rVV10 in VASP. The learned potential PET-MAD ranked its faces and endings, and with D3 chose the arrangement, and but for a ferromagnet set the film's thinning and inner displacements and each slab's far face, which DFT holds as they are. r²SCAN+rVV10 in our DFT code (PAW, 480 eV, dipole correction) relaxed up to 6 Å on each side of the interface, and the same atoms of each slab alone, for up to three pairs of endings. The values are those of the pair with the highest work of separation less what its two cuts cost in the potential.", "check_against_measurements": {"summary": "The works were compared with published values for 30 pairs. The 6 pairs of solid elements, whose values rest on estimated surface energies, were 0.27 J/m² off (root mean square), but the 24 of a metal on a carbide, nitride or boride, mostly measured as liquid drops and then raised by 28% (the median by which the solid metals' calculated surface energies exceed their liquids' measured surface tensions), were 1.3 J/m² too high on average, and their differences hardly beat predicting none (1.15 against 1.26 J/m²). The work functions of 41 faces, nearly all of elements, were 0.31 eV off, and 0.11 eV too low on average. Works between other compounds, and the distance, are unchecked. About a fifth of the library was added after this comparison: most of its magnets, ordered alloys and semimetals, every crystal of over 24 atoms, and those with Pr, Nd or a noble gas.", "properties": {"work of separation": {"bar": "missed, with an error in a change of 1.18 J/m², against a bar of 0.45 and 1.44 for predicting no change", "least_change_taken_as_resolved": "1.45 J/m²"}, "contact potential": {"bar": "missed, with an error in a change of 0.41 eV, against a bar of 0.30 and 0.82 for predicting no change", "least_change_taken_as_resolved": "0.45 eV"}}}, "warnings": ["Nothing tests whether the two crystals would react, or whether this interface could be grown. Other faces, endings or oxygen contents can give very different values."], "caution": "Some of these results are doubtful; see the notes after them.", "substrate": {"formula": "Ru2Si", "space_group": "Pnma", "face": "(001)", "cells_in_the_ending": 1, "outer_planes_before_relaxing": "RuSi, Ru at 1.1 Å, Ru at 1.6 Å, RuSi at 2.6 Å", "bare_work_function_eV": 4.7}, "film": {"formula": "In", "space_group": "I4/mmm", "face": "(001)", "cells_in_the_ending": 1, "outer_planes_before_relaxing": "In, In at 2.4 Å", "bare_work_function_eV": 4.03}, "fit": "8 cells of In(001) on 4 of Ru₂Si(001), with [010] along [1-10], in 84.2 Å² and 136 atoms; the film is strained by +0.1% and −3.8% in the plane and +4.2% along its normal", "values": {"work_of_separation_J_per_m2": 2.35, "shortest_distance_across_A": 2.58, "contact_potential_eV": -0.67}, "standard_errors": {}, "definitions": {"work_of_separation_J_per_m2": "The energy to part the interface into two relaxed slabs, with the film still strained.", "shortest_distance_across_A": "The shortest distance between an atom of the substrate and one of the film.", "contact_potential_eV": "The film's work function less the substrate's, on the bare faces that join."}, "search": ["the learned potential PET-MAD, with D3's dispersion, relaxed 32 placings, and has a work of separation of 2.58 J/m² for this one", "Ru₂Si ends, before relaxing and in one cell of its face, in RuSi, Ru at 1.1 Å, Ru at 1.6 Å, RuSi at 2.6 Å"], "other_endings": [], "bonding": "shortest distance across 2.58 Å (In–Ru, the film's atom first); contacts within 1.17 times their covalent radii and 0.7 Å of both atoms' shortest: In–Ru 28.5 per nm² at 2.58–3.25 Å, In–Si 5.9 per nm² at 2.59–2.92 Å", "structure": {"cell_A": [[4.004, 5.26, 0.0], [-12.011, 5.26, 0.0], [0.0, 0.0, 38.4]], "symbols": "Ru Si Ru Ru Si Ru Ru Si Ru Ru Si Ru Ru Si Ru Ru Si Ru Ru Si Ru Ru Si Ru Ru Si Ru Ru Si Ru Ru Si Ru Ru Si Ru Ru Si Ru Ru Si Ru Ru Si Ru Ru Si Ru Ru Si Ru Ru Si Ru Ru Si Ru Ru Si Ru Ru Si Ru Ru Si Ru Ru Si Ru Ru Si Ru Ru Si Ru Ru Si Ru Ru Si Ru Ru Si Ru Ru Si Ru Ru Si Ru Ru Si Ru Ru Si Ru In In In In In In In In In In In In In In In In In In In In In In In In In In In In In In In In In In In In In In In In", "substrate_atoms": 96, "positions_from_the_learned_potential_A": [[-9.01, 4.01, 6.74], [-5.01, 6.8, 6.86], [-11.01, 5.18, 7.52], [-7.01, 7.74, 8.02], [-5.0, 8.88, 9.02], [-5.0, 6.13, 9.2], [-7.01, 9.64, 10.08], [-7.01, 6.84, 10.37], [-5.01, 7.97, 11.25], [-5.0, 5.33, 11.77], [-7.01, 9.47, 12.62], [-7.01, 7.01, 12.86], [-5.0, 8.77, 13.83], [-5.0, 6.31, 14.06], [-11.01, 5.19, 14.91], [-7.01, 7.81, 15.52], [-5.1, 8.96, 16.37], [-5.03, 6.17, 16.57], [-7.07, 9.83, 17.68], [-7.0, 6.73, 17.9], [-5.02, 7.96, 18.64], [-5.16, 5.31, 19.21], [-6.86, 9.26, 19.91], [-6.98, 7.01, 20.39], [-5.01, 4.01, 6.74], [-1.0, 6.8, 6.86], [-7.0, 5.18, 7.52], [-3.01, 7.74, 8.02], [-5.0, 3.62, 9.02], [-1.0, 6.13, 9.2], [-7.01, 4.38, 10.08], [-3.0, 6.84, 10.37], [-5.01, 2.71, 11.25], [-1.0, 5.33, 11.77], [-7.01, 4.21, 12.62], [-3.0, 7.01, 12.86], [-5.0, 3.51, 13.83], [-1.0, 6.31, 14.06], [-7.01, 5.19, 14.91], [-3.0, 7.82, 15.38], [-4.91, 3.77, 16.3], [-0.95, 6.14, 16.52], [-6.99, 4.34, 17.39], [-2.98, 7.05, 17.58], [-4.89, 2.74, 18.54], [-0.58, 5.36, 19.18], [-7.07, 3.75, 19.63], [-2.81, 6.58, 19.9], [3.0, 4.01, 6.74], [-9.01, 6.8, 6.86], [1.0, 5.18, 7.52], [1.0, 2.48, 8.02], [-9.01, 8.88, 9.02], [-9.01, 6.13, 9.2], [1.0, 4.38, 10.08], [1.0, 1.58, 10.37], [-9.01, 7.97, 11.25], [-9.01, 5.33, 11.77], [1.0, 4.21, 12.62], [1.0, 1.75, 12.86], [-9.01, 8.77, 13.83], [-9.01, 6.31, 14.06], [1.0, 5.19, 14.91], [1.0, 2.51, 15.38], [-8.93, 8.95, 16.32], [-8.99, 6.12, 16.58], [0.99, 4.27, 17.33], [0.98, 1.7, 17.64], [-9.01, 7.97, 18.63], [-8.81, 5.32, 19.23], [0.97, 3.57, 19.6], [0.86, 1.14, 20.0], [-1.0, 4.01, 6.74], [-1.0, 1.54, 6.86], [-3.0, 5.18, 7.52], [-3.01, 2.48, 8.02], [-1.0, 3.62, 9.02], [-1.0, 0.87, 9.2], [-3.0, 4.38, 10.08], [-3.0, 1.58, 10.37], [-1.0, 2.71, 11.25], [3.0, 5.33, 11.77], [-3.0, 4.21, 12.62], [-3.0, 1.75, 12.86], [-1.0, 3.51, 13.83], [-1.0, 1.05, 14.06], [-3.0, 5.19, 14.91], [-3.01, 2.56, 15.52], [-1.08, 3.68, 16.31], [-1.05, 0.88, 16.55], [-2.93, 4.67, 17.62], [-3.0, 1.46, 17.88], [-1.09, 2.74, 18.63], [2.54, 5.37, 19.25], [-2.96, 4.16, 19.87], [-3.14, 1.98, 20.63], [-8.53, 4.19, 31.66], [-8.78, 6.49, 29.23], [-8.52, 4.2, 26.82], [-8.78, 6.38, 24.67], [-7.99, 4.95, 22.02], [-6.52, 6.82, 31.66], [-6.77, 9.12, 29.23], [-6.52, 6.83, 26.82], [-6.81, 8.02, 23.11], [-4.66, 6.67, 21.68], [-11.03, 6.17, 31.66], [0.73, 3.2, 29.23], [-11.03, 6.17, 26.82], [0.8, 3.24, 24.23], [-11.03, 5.57, 22.63], [-9.03, 8.8, 31.66], [-1.27, 0.57, 29.23], [-9.02, 8.8, 26.82], [-1.24, 0.57, 24.76], [-9.27, 7.75, 21.43], [-1.52, 2.88, 31.66], [-1.77, 5.18, 29.23], [-1.52, 2.88, 26.82], [-1.81, 5.21, 24.64], [-0.76, 2.77, 21.53], [0.48, 5.51, 31.66], [-3.77, 2.55, 29.23], [0.48, 5.51, 26.82], [-3.15, 2.64, 23.47], [1.92, 5.16, 21.97], [-4.02, 4.85, 31.66], [-4.27, 7.15, 29.23], [-4.02, 4.85, 26.82], [-4.28, 7.23, 24.6], [-5.26, 3.45, 21.45], [-2.02, 7.48, 31.66], [-6.27, 4.52, 29.23], [-2.02, 7.48, 26.82], [-5.92, 4.24, 24.33], [-1.19, 5.74, 21.91]], "relaxed_positions_A": [[-9.01, 4.01, 6.74], [-5.01, 6.8, 6.86], [-11.01, 5.18, 7.52], [-7.01, 7.74, 8.02], [-5.0, 8.88, 9.02], [-5.0, 6.13, 9.2], [-7.01, 9.64, 10.08], [-7.01, 6.84, 10.37], [-5.01, 7.97, 11.25], [-5.0, 5.33, 11.77], [-7.01, 9.47, 12.62], [-7.01, 7.01, 12.86], [-5.0, 8.77, 13.83], [-5.0, 6.31, 14.06], [-11.01, 5.19, 14.91], [-7.01, 7.81, 15.51], [-5.1, 8.98, 16.36], [-5.02, 6.15, 16.59], [-7.06, 9.79, 17.66], [-7.01, 6.76, 17.86], [-5.03, 7.98, 18.63], [-5.2, 5.32, 19.21], [-6.82, 9.26, 19.93], [-6.97, 7.02, 20.39], [-5.01, 4.01, 6.74], [-1.0, 6.8, 6.86], [-7.0, 5.18, 7.52], [-3.01, 7.74, 8.02], [-5.0, 3.62, 9.02], [-1.0, 6.13, 9.2], [-7.01, 4.38, 10.08], [-3.0, 6.84, 10.37], [-5.01, 2.71, 11.25], [-1.0, 5.33, 11.77], [-7.01, 4.21, 12.62], [-3.0, 7.01, 12.86], [-5.0, 3.51, 13.83], [-1.0, 6.31, 14.06], [-7.01, 5.19, 14.91], [-3.0, 7.84, 15.4], [-4.92, 3.74, 16.32], [-0.97, 6.14, 16.55], [-7.0, 4.34, 17.4], [-2.99, 7.0, 17.63], [-4.94, 2.75, 18.59], [-0.53, 5.38, 19.17], [-7.1, 3.72, 19.65], [-2.82, 6.53, 19.96], [3.0, 4.01, 6.74], [-9.01, 6.8, 6.86], [1.0, 5.18, 7.52], [1.0, 2.48, 8.02], [-9.01, 8.88, 9.02], [-9.01, 6.13, 9.2], [1.0, 4.38, 10.08], [1.0, 1.58, 10.37], [-9.01, 7.97, 11.25], [-9.01, 5.33, 11.77], [1.0, 4.21, 12.62], [1.0, 1.75, 12.86], [-9.01, 8.77, 13.83], [-9.01, 6.31, 14.06], [1.0, 5.19, 14.91], [0.99, 2.53, 15.4], [-8.93, 8.96, 16.33], [-8.99, 6.14, 16.62], [0.98, 4.27, 17.33], [0.98, 1.68, 17.68], [-9.01, 8.01, 18.66], [-8.8, 5.35, 19.25], [0.97, 3.56, 19.61], [0.82, 1.11, 20.06], [-1.0, 4.01, 6.74], [-1.0, 1.54, 6.86], [-3.0, 5.18, 7.52], [-3.01, 2.48, 8.02], [-1.0, 3.62, 9.02], [-1.0, 0.87, 9.2], [-3.0, 4.38, 10.08], [-3.0, 1.58, 10.37], [-1.0, 2.71, 11.25], [3.0, 5.33, 11.77], [-3.0, 4.21, 12.62], [-3.0, 1.75, 12.86], [-1.0, 3.51, 13.83], [-1.0, 1.05, 14.06], [-3.0, 5.19, 14.91], [-3.01, 2.56, 15.49], [-1.1, 3.68, 16.32], [-1.04, 0.89, 16.59], [-2.96, 4.59, 17.61], [-3.02, 1.54, 17.84], [-1.08, 2.75, 18.66], [2.45, 5.41, 19.22], [-3.01, 4.15, 19.89], [-3.12, 1.98, 20.63], [-8.47, 4.22, 31.74], [-8.72, 6.51, 29.32], [-8.47, 4.22, 26.9], [-8.68, 6.4, 24.74], [-7.9, 4.95, 22.08], [-6.47, 6.85, 31.74], [-6.72, 9.14, 29.32], [-6.47, 6.85, 26.9], [-6.79, 7.99, 23.06], [-4.68, 6.5, 21.74], [-10.98, 6.19, 31.74], [0.78, 3.22, 29.32], [-10.98, 6.19, 26.9], [0.86, 3.26, 24.32], [-10.97, 5.58, 22.76], [-8.97, 8.82, 31.74], [-1.22, 0.59, 29.32], [-8.97, 8.82, 26.9], [-1.22, 0.62, 24.82], [-9.29, 7.68, 21.46], [-1.47, 2.9, 31.74], [-1.72, 5.2, 29.32], [-1.47, 2.9, 26.9], [-1.79, 5.19, 24.7], [-0.76, 2.78, 21.6], [0.53, 5.53, 31.74], [-3.72, 2.57, 29.32], [0.54, 5.53, 26.9], [-3.21, 2.59, 23.5], [2.06, 5.19, 21.98], [-3.97, 4.87, 31.74], [-4.22, 7.17, 29.32], [-3.97, 4.87, 26.9], [-4.27, 7.21, 24.67], [-5.31, 3.34, 21.5], [-1.97, 7.5, 31.74], [-6.22, 4.54, 29.32], [-1.97, 7.5, 26.9], [-5.86, 4.22, 24.43], [-1.11, 5.67, 21.93]], "largest_force_eV_per_A": 0.064}, "notes_on_the_results": {"warnings": ["The interface has rearranged, moving an atom of In in In by 2.1 Å. The work includes that, and another search could end elsewhere."]}, "run_times": ["structure search with the learned potential PET-MAD and D3 (136 atoms): 221 s on 16 vCPUs (AMD EPYC).", "r²SCAN+rVV10 relaxation of a slab in our DFT code, 3 runs (40 to 136 atoms): 40 to 439 s each on 16 vCPUs (AMD EPYC).", "r²SCAN+rVV10 single point of a slab in our DFT code (136 atoms): 265 s on 60 vCPUs (AMD EPYC).", "r²SCAN+rVV10 single point of a slab in our DFT code, 2 runs (40 to 96 atoms): 42 to 191 s each on 16 vCPUs (AMD EPYC)."]}